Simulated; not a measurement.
{"material": "amorphous Hf₀.₆La₀.₄O₁.₅₄N₀.₁₇ on 4H-SiC", "family": "amorphous insulators on GaN and silicon carbide", "design": {"channel": "4H-SiC", "host": "Hf", "guest": "La", "share": 0.4, "nitrogen": 0.1}, "what": "one periodic stack of amorphous Hf₀.₆La₀.₄O₁.₅₄N₀.₁₇ and 4H-SiC(0001), with two interfaces", "formula": "Hf20La13C120H24N7O61Si120", "method": "Quenched from the melt with the learned potential PET-MAD, and partly relaxed in r²SCAN with the channel's inner planes held. The barriers use this stack's line-up, HSE06 edges for the channel, and dielectric-dependent PBE0 edges for the vibrating glass. The channel is two mirrored halves, whose backs are capped with hydrogen and face each other across a gap.", "check_against_measurements": {"summary": "Barriers for holes were compared with 18 photoemission values from three groups, mostly of simple oxides on GaN. A change of insulator within one group's values was 0.63 eV off, against 1.03 eV for predicting no change, but among the metal oxides alone it was hardly better than predicting no change. Barriers for electrons failed the same check (1.6 eV off, no better than no change), and oxynitrides, the interface's own dipole and the other properties are unchecked.", "properties": {"barrier for holes": {"bar": "missed, with an error in a change of 0.63 eV, where 0.5 was allowed and predicting no change gives 1.03", "least_change_taken_as_resolved": "0.65 eV"}}, "failed": {"barrier for electrons": "an error in a change of 1.63 eV, against a bar of 0.50 and 1.60 for predicting no change"}}, "known_limit": "Against 12 measured cases on GaN and SiC, ten of this method's conduction edges were within about 0.8 eV, as often high as low. MgO's was about 3 eV too low, and that of an oxide of Al and Ti 1.5 eV too high. So a change in the barrier for electrons between insulators was no better than predicting none.", "caveats": ["By our own rule, a cell is partly crystallised if its cations' strongest Bragg peak is over half a perfect crystal's. Glassy ones have 0.15 to 0.4 of it, and some lie between.", "The hybrid's gaps of these glasses can miss those of real films by about 2 eV either way. Silica's is 9.9 eV against a measured 8.9 (Afanas'ev and Stesmans, 2000), and MgO's barriers on GaN are 2.3 eV for holes and 0.1 for electrons, against a measured 1.2 and 2.8 (Supardan and colleagues, 2019)."], "against_photoemission": "This very pair wasn't compared. In the check's HfO₂ on 4H-SiC, the insulator's conduction edge over the channel's valence edge is 0.23 eV above one group's measured value, and the barrier for holes is 0.57 eV above one group's measured value. Nitrogen moves the valence edge, and this design may miss by another amount.", "quench_ps": 13.8, "partly_crystallised": false, "strongest_bragg_peak_of_the_cations": 0.257, "barriers_ev": {"electrons": 0.475, "holes": 1.229}, "r2scan_gap_at_one_k_point_ev": 1.118, "largest_force_left_ev_angstrom": 0.316, "structure_from_learned_potential": {"lattice_angstrom": [[9.228, 5.328, 0.0], [-9.228, 5.328, 0.0], [0.0, 0.0, 44.526]], "sites_fractional": [["Si", 0.9995, 0.4991, 0.6191], ["Si", 0.1678, 0.8355, 0.6155], ["Si", 0.0016, 0.0048, 0.6142], ["Si", 0.1709, 0.3364, 0.6158], ["Si", 0.3335, 0.6701, 0.6155], ["Si", 0.3339, 0.1688, 0.6132], ["Si", 0.5014, 0.5046, 0.6152], ["Si", 0.6683, 0.8339, 0.6157], ["Si", 0.5034, 0.0024, 0.6162], ["Si", 0.6675, 0.3373, 0.6157], ["Si", 0.8355, 0.6681, 0.6153], ["Si", 0.8332, 0.1661, 0.6179], ["C", 0.1644, 0.6668, 0.6018], ["C", 0.3355, 0.0003, 0.6012], ["C", 0.1681, 0.1694, 0.6003], ["C", 0.3351, 0.5039, 0.6011], ["C", 0.5018, 0.8357, 0.6013], ["C", 0.5013, 0.337, 0.601], ["C", 0.6695, 0.6684, 0.601], ["C", 0.8335, 0.0019, 0.6012], ["C", 0.6683, 0.1696, 0.6022], ["C", 0.8354, 0.5014, 0.6017], ["C", 0.0017, 0.836, 0.6012], ["C", 0.0004, 0.3338, 0.6027], ["Si", 0.1656, 0.6661, 0.5595], ["Si", 0.3338, 0.0002, 0.5589], ["Si", 0.167, 0.1672, 0.5585], ["Si", 0.3334, 0.5008, 0.5591], ["Si", 0.5002, 0.8339, 0.5592], ["Si", 0.4999, 0.3336, 0.5588], ["Si", 0.6672, 0.667, 0.559], ["Si", 0.8331, 0.0006, 0.5592], ["Si", 0.6674, 0.1672, 0.5596], ["Si", 0.8341, 0.5001, 0.5595], ["Si", 0.0001, 0.8334, 0.559], ["Si", 0.9997, 0.3335, 0.5601], ["C", 0.1667, 0.5, 0.5449], ["C", 0.3333, 0.8333, 0.5449], ["C", 0.1667, 1.0, 0.5449], ["C", 0.3333, 0.3333, 0.5449], ["C", 0.5, 0.6667, 0.5449], ["C", 0.5, 0.1667, 0.5449], ["C", 0.6667, 0.5, 0.5449], ["C", 0.8333, 0.8333, 0.5449], ["C", 0.6667, 1.0, 0.5449], ["C", 0.8333, 0.3333, 0.5449], ["C", 0.0, 0.6667, 0.5449], ["C", 0.0, 0.1667, 0.5449], ["Si", 0.1667, 0.5, 0.5024], ["Si", 0.3333, 0.8333, 0.5024], ["Si", 0.1667, 1.0, 0.5024], ["Si", 0.3333, 0.3333, 0.5024], ["Si", 0.5, 0.6667, 0.5024], ["Si", 0.5, 0.1667, 0.5024], ["Si", 0.6667, 0.5, 0.5024], ["Si", 0.8333, 0.8333, 0.5024], ["Si", 0.6667, 1.0, 0.5024], ["Si", 0.8333, 0.3333, 0.5024], ["Si", 0.0, 0.6667, 0.5024], ["Si", 0.0, 0.1667, 0.5024], ["C", 0.1667, 0.6667, 0.4882], ["C", 0.3333, 0.0, 0.4882], ["C", 0.1667, 0.1667, 0.4882], ["C", 0.3333, 0.5, 0.4882], ["C", 0.5, 0.8333, 0.4882], ["C", 0.5, 0.3333, 0.4882], ["C", 0.6667, 0.6667, 0.4882], ["C", 0.8333, 0.0, 0.4882], ["C", 0.6667, 0.1667, 0.4882], ["C", 0.8333, 0.5, 0.4882], ["C", 0.0, 0.8333, 0.4882], ["C", 0.0, 0.3333, 0.4882], ["Si", 0.1667, 0.6667, 0.4458], ["Si", 0.3333, 0.0, 0.4458], ["Si", 0.1667, 0.1667, 0.4458], ["Si", 0.3333, 0.5, 0.4458], ["Si", 0.5, 0.8333, 0.4458], ["Si", 0.5, 0.3333, 0.4458], ["Si", 0.6667, 0.6667, 0.4458], ["Si", 0.8333, 0.0, 0.4458], ["Si", 0.6667, 0.1667, 0.4458], ["Si", 0.8333, 0.5, 0.4458], ["Si", 0.0, 0.8333, 0.4458], ["Si", 0.0, 0.3333, 0.4458], ["C", 1.0, 0.5, 0.4318], ["C", 0.1667, 0.8333, 0.4318], ["C", 0.0, 0.0, 0.4318], ["C", 0.1667, 0.3333, 0.4318], ["C", 0.3333, 0.6667, 0.4318], ["C", 0.3333, 0.1667, 0.4318], ["C", 0.5, 0.5, 0.4318], ["C", 0.6667, 0.8333, 0.4318], ["C", 0.5, 1.0, 0.4318], ["C", 0.6667, 0.3333, 0.4318], ["C", 0.8333, 0.6667, 0.4318], ["C", 0.8333, 0.1667, 0.4318], ["Si", 1.0, 0.5, 0.3893], ["Si", 0.1667, 0.8333, 0.3893], ["Si", 0.0, 0.0, 0.3893], ["Si", 0.1667, 0.3333, 0.3893], ["Si", 0.3333, 0.6667, 0.3893], ["Si", 0.3333, 0.1667, 0.3893], ["Si", 0.5, 0.5, 0.3893], ["Si", 0.6667, 0.8333, 0.3893], ["Si", 0.5, 1.0, 0.3893], ["Si", 0.6667, 0.3333, 0.3893], ["Si", 0.8333, 0.6667, 0.3893], ["Si", 0.8333, 0.1667, 0.3893], ["C", 0.1667, 0.6667, 0.3751], ["C", 0.3333, 0.0, 0.3751], ["C", 0.1667, 0.1667, 0.3751], ["C", 0.3333, 0.5, 0.3751], ["C", 0.5, 0.8333, 0.3751], ["C", 0.5, 0.3333, 0.3751], ["C", 0.6667, 0.6667, 0.3751], ["C", 0.8333, 0.0, 0.3751], ["C", 0.6667, 0.1667, 0.3751], ["C", 0.8333, 0.5, 0.3751], ["C", 0.0, 0.8333, 0.3751], ["C", 0.0, 0.3333, 0.3751], ["H", 0.1667, 0.6667, 0.3511], ["H", 0.3333, 0.0, 0.3511], ["H", 0.1667, 0.1667, 0.3511], ["H", 0.3333, 0.5, 0.3511], ["H", 0.5, 0.8333, 0.3511], ["H", 0.5, 0.3333, 0.3511], ["H", 0.6667, 0.6667, 0.3511], ["H", 0.8333, 0.0, 0.3511], ["H", 0.6667, 0.1667, 0.3511], ["H", 0.8333, 0.5, 0.3511], ["H", 0.0, 0.8333, 0.3511], ["H", 0.0, 0.3333, 0.3511], ["Si", 0.9977, 0.4932, 0.9994], ["Si", 0.1592, 0.8282, 0.9994], ["Si", 0.0023, 0.0024, 0.9997], ["Si", 0.1654, 0.3346, 0.0002], ["Si", 0.3358, 0.6711, 0.0003], ["Si", 0.33, 0.168, 0.0008], ["Si", 0.4985, 0.5021, 0.0009], ["Si", 0.6676, 0.8368, 0.9992], ["Si", 0.4911, 0.0008, 0.9978], ["Si", 0.6672, 0.3361, 0.999], ["Si", 0.8327, 0.6708, 0.9978], ["Si", 0.8309, 0.1636, 0.999], ["C", 0.1648, 0.6641, 0.013], ["C", 0.3269, 0.9979, 0.0139], ["C", 0.1658, 0.1697, 0.0145], ["C", 0.3321, 0.502, 0.0141], ["C", 0.501, 0.838, 0.0134], ["C", 0.5, 0.3353, 0.014], ["C", 0.6658, 0.6689, 0.013], ["C", 0.833, 0.9997, 0.0137], ["C", 0.6635, 0.166, 0.0122], ["C", 0.8342, 0.5029, 0.0128], ["C", 0.9974, 0.8332, 0.0139], ["C", 0.9972, 0.3294, 0.0144], ["Si", 0.1662, 0.6662, 0.0562], ["Si", 0.3322, 0.9994, 0.0563], ["Si", 0.1663, 0.1671, 0.0567], ["Si", 0.333, 0.5003, 0.0567], ["Si", 0.5005, 0.8347, 0.0562], ["Si", 0.5003, 0.3337, 0.0565], ["Si", 0.667, 0.6674, 0.0561], ["Si", 0.8331, 0.9999, 0.0563], ["Si", 0.6659, 0.1664, 0.0557], ["Si", 0.8336, 0.5008, 0.0558], ["Si", 0.9995, 0.8331, 0.0563], ["Si", 0.9993, 0.3323, 0.0566], ["C", 0.1667, 0.5, 0.0706], ["C", 0.3333, 0.8333, 0.0706], ["C", 0.1667, 1.0, 0.0706], ["C", 0.3333, 0.3333, 0.0706], ["C", 0.5, 0.6667, 0.0706], ["C", 0.5, 0.1667, 0.0706], ["C", 0.6667, 0.5, 0.0706], ["C", 0.8333, 0.8333, 0.0706], ["C", 0.6667, 1.0, 0.0706], ["C", 0.8333, 0.3333, 0.0706], ["C", 0.0, 0.6667, 0.0706], ["C", 0.0, 0.1667, 0.0706], ["Si", 0.1667, 0.5, 0.1131], ["Si", 0.3333, 0.8333, 0.1131], ["Si", 0.1667, 1.0, 0.1131], ["Si", 0.3333, 0.3333, 0.1131], ["Si", 0.5, 0.6667, 0.1131], ["Si", 0.5, 0.1667, 0.1131], ["Si", 0.6667, 0.5, 0.1131], ["Si", 0.8333, 0.8333, 0.1131], ["Si", 0.6667, 1.0, 0.1131], ["Si", 0.8333, 0.3333, 0.1131], ["Si", 0.0, 0.6667, 0.1131], ["Si", 0.0, 0.1667, 0.1131], ["C", 0.1667, 0.6667, 0.1273], ["C", 0.3333, 0.0, 0.1273], ["C", 0.1667, 0.1667, 0.1273], ["C", 0.3333, 0.5, 0.1273], ["C", 0.5, 0.8333, 0.1273], ["C", 0.5, 0.3333, 0.1273], ["C", 0.6667, 0.6667, 0.1273], ["C", 0.8333, 0.0, 0.1273], ["C", 0.6667, 0.1667, 0.1273], ["C", 0.8333, 0.5, 0.1273], ["C", 0.0, 0.8333, 0.1273], ["C", 0.0, 0.3333, 0.1273], ["Si", 0.1667, 0.6667, 0.1697], ["Si", 0.3333, 0.0, 0.1697], ["Si", 0.1667, 0.1667, 0.1697], ["Si", 0.3333, 0.5, 0.1697], ["Si", 0.5, 0.8333, 0.1697], ["Si", 0.5, 0.3333, 0.1697], ["Si", 0.6667, 0.6667, 0.1697], ["Si", 0.8333, 0.0, 0.1697], ["Si", 0.6667, 0.1667, 0.1697], ["Si", 0.8333, 0.5, 0.1697], ["Si", 0.0, 0.8333, 0.1697], ["Si", 0.0, 0.3333, 0.1697], ["C", 1.0, 0.5, 0.1837], ["C", 0.1667, 0.8333, 0.1837], ["C", 0.0, 0.0, 0.1837], ["C", 0.1667, 0.3333, 0.1837], ["C", 0.3333, 0.6667, 0.1837], ["C", 0.3333, 0.1667, 0.1837], ["C", 0.5, 0.5, 0.1837], ["C", 0.6667, 0.8333, 0.1837], ["C", 0.5, 1.0, 0.1837], ["C", 0.6667, 0.3333, 0.1837], ["C", 0.8333, 0.6667, 0.1837], ["C", 0.8333, 0.1667, 0.1837], ["Si", 1.0, 0.5, 0.2262], ["Si", 0.1667, 0.8333, 0.2262], ["Si", 0.0, 0.0, 0.2262], ["Si", 0.1667, 0.3333, 0.2262], ["Si", 0.3333, 0.6667, 0.2262], ["Si", 0.3333, 0.1667, 0.2262], ["Si", 0.5, 0.5, 0.2262], ["Si", 0.6667, 0.8333, 0.2262], ["Si", 0.5, 1.0, 0.2262], ["Si", 0.6667, 0.3333, 0.2262], ["Si", 0.8333, 0.6667, 0.2262], ["Si", 0.8333, 0.1667, 0.2262], ["C", 0.1667, 0.6667, 0.2404], ["C", 0.3333, 0.0, 0.2404], ["C", 0.1667, 0.1667, 0.2404], ["C", 0.3333, 0.5, 0.2404], ["C", 0.5, 0.8333, 0.2404], ["C", 0.5, 0.3333, 0.2404], ["C", 0.6667, 0.6667, 0.2404], ["C", 0.8333, 0.0, 0.2404], ["C", 0.6667, 0.1667, 0.2404], ["C", 0.8333, 0.5, 0.2404], ["C", 0.0, 0.8333, 0.2404], ["C", 0.0, 0.3333, 0.2404], ["H", 0.1667, 0.6667, 0.2644], ["H", 0.3333, 0.0, 0.2644], ["H", 0.1667, 0.1667, 0.2644], ["H", 0.3333, 0.5, 0.2644], ["H", 0.5, 0.8333, 0.2644], ["H", 0.5, 0.3333, 0.2644], ["H", 0.6667, 0.6667, 0.2644], ["H", 0.8333, 0.0, 0.2644], ["H", 0.6667, 0.1667, 0.2644], ["H", 0.8333, 0.5, 0.2644], ["H", 0.0, 0.8333, 0.2644], ["H", 0.0, 0.3333, 0.2644], ["La", 0.3856, 0.1131, 0.68], ["O", 0.4208, 0.5217, 0.7551], ["O", 0.6643, 0.351, 0.6521], ["O", 0.1728, 0.8459, 0.6526], ["O", 0.8618, 0.7031, 0.8921], ["N", 0.3737, 0.3849, 0.9072], ["O", 0.3279, 0.6798, 0.6516], ["La", 0.327, 0.4676, 0.8154], ["O", 0.666, 0.3478, 0.9622], ["O", 0.8277, 0.1548, 0.6542], ["O", 0.9506, 0.4002, 0.7441], ["O", 0.4326, 0.1539, 0.9082], ["La", 0.9224, 0.2113, 0.8549], ["O", 0.0862, 0.6785, 0.8214], ["Hf", 0.6379, 0.2149, 0.8943], ["O", 0.2062, 0.5375, 0.7084], ["Hf", 0.0013, 0.2623, 0.7678], ["O", 0.912, 0.8201, 0.7943], ["O", 0.8579, 0.3179, 0.9012], ["O", 0.5053, 0.8279, 0.7734], ["Hf", 0.4931, 0.3351, 0.9383], ["O", 0.8321, 0.6826, 0.961], ["O", 0.1286, 0.7088, 0.8891], ["La", 0.8826, 0.9109, 0.9232], ["O", 0.174, 0.4882, 0.7786], ["O", 0.3691, 0.3009, 0.8478], ["Hf", 0.523, 0.8656, 0.9366], ["N", 0.4296, 0.6947, 0.902], ["O", 0.888, 0.0664, 0.7934], ["Hf", 0.0515, 0.0281, 0.8043], ["O", 0.8382, 0.1581, 0.9621], ["Hf", 0.3405, 0.6583, 0.7412], ["O", 0.6624, 0.4165, 0.9063], ["La", 0.6606, 0.6127, 0.7787], ["O", 0.5006, 0.3485, 0.7881], ["O", 0.6965, 0.5628, 0.7069], ["Hf", 0.5105, 0.5307, 0.6948], ["O", 0.1916, 0.0133, 0.775], ["Hf", 0.9876, 0.2909, 0.9329], ["O", 0.8244, 0.5231, 0.7701], ["La", 0.0268, 0.2989, 0.6877], ["O", 0.0674, 0.0706, 0.848], ["La", 0.3176, 0.8568, 0.8024], ["O", 0.5706, 0.1361, 0.7852], ["Hf", 0.2854, 0.9978, 0.9392], ["O", 0.1779, 0.7157, 0.7614], ["O", 0.162, 0.2434, 0.792], ["La", 0.6078, 0.5655, 0.876], ["O", 0.3568, 0.6803, 0.963], ["O", 0.0014, 0.6809, 0.7003], ["Hf", 0.0149, 0.5388, 0.7873], ["O", 0.0866, 0.2219, 0.7326], ["O", 0.6346, 0.258, 0.8515], ["La", 0.3053, 0.244, 0.7494], ["O", 0.1693, 0.3488, 0.9627], ["O", 0.5794, 0.6026, 0.8251], ["O", 0.3741, 0.7297, 0.8422], ["O", 0.6981, 0.3096, 0.7114], ["Hf", 0.3311, 0.5138, 0.9343], ["Hf", 0.4737, 0.2203, 0.8238], ["Hf", 0.2316, 0.6109, 0.8768], ["O", 0.3076, 0.0233, 0.8317], ["O", 0.8926, 0.3267, 0.801], ["O", 0.8452, 0.6725, 0.6523], ["O", 0.1482, 0.9898, 0.903], ["O", 0.993, 0.4693, 0.963], ["O", 0.5039, 0.0082, 0.6529], ["Hf", 0.2178, 0.1919, 0.8856], ["O", 0.7225, 0.8246, 0.8739], ["Hf", 0.8116, 0.4912, 0.6826], ["Hf", 0.671, 0.0164, 0.7875], ["N", 0.6145, 0.0093, 0.8997], ["O", 0.1813, 0.3322, 0.6516], ["Hf", 0.5682, 0.8627, 0.8667], ["N", 0.3286, 0.1712, 0.9624], ["O", 0.7725, 0.1316, 0.7496], ["O", 0.6695, 0.8452, 0.9612], ["O", 0.488, 0.4996, 0.9631], ["Hf", 0.9883, 0.8623, 0.6798], ["Hf", 0.1904, 0.6859, 0.6818], ["O", 0.3553, 0.8288, 0.7091], ["O", 0.1436, 0.4283, 0.8509], ["La", 0.9107, 0.5692, 0.9275], ["La", 0.623, 0.9311, 0.6899], ["O", 0.1492, 0.483, 0.914], ["N", 0.4626, 0.9873, 0.9591], ["O", 0.0072, 0.0102, 0.6505], ["O", 0.6664, 0.8307, 0.6518], ["O", 0.3996, 0.3182, 0.7026], ["O", 0.8787, 0.8686, 0.7131], ["La", 0.0241, 0.816, 0.7463], ["La", 0.0439, 0.8191, 0.8595], ["O", 0.1467, 0.8178, 0.9621], ["O", 0.1734, 0.99, 0.7048], ["O", 0.6585, 0.0059, 0.8322], ["O", 0.0106, 0.0076, 0.9636], ["O", 0.5138, 0.7066, 0.7118], ["Hf", 0.7389, 0.3083, 0.754], ["N", 0.0276, 0.1775, 0.9007], ["O", 0.5056, 0.5126, 0.6513], ["N", 0.9953, 0.4992, 0.6578]]}, "structure_after_r2scan": {"lattice_angstrom": [[9.228, 5.328, 0.0], [-9.228, 5.328, 0.0], [0.0, 0.0, 44.526]], "sites_fractional": [["Si", 0.9956, 0.496, 0.619], ["Si", 0.1605, 0.8294, 0.6149], ["Si", 0.9987, 0.9988, 0.6151], ["Si", 0.1683, 0.3365, 0.6169], ["Si", 0.3321, 0.6694, 0.616], ["Si", 0.3323, 0.1687, 0.6059], ["Si", 0.4987, 0.5039, 0.6164], ["Si", 0.6679, 0.8316, 0.6151], ["Si", 0.5041, 0.0014, 0.6163], ["Si", 0.6669, 0.334, 0.6159], ["Si", 0.8306, 0.6652, 0.6153], ["Si", 0.8315, 0.1632, 0.6178], ["C", 0.1629, 0.6644, 0.6019], ["C", 0.3323, 0.9993, 0.6021], ["C", 0.1649, 0.1676, 0.6011], ["C", 0.3329, 0.5022, 0.602], ["C", 0.5006, 0.8344, 0.6017], ["C", 0.5001, 0.3359, 0.6015], ["C", 0.6655, 0.6648, 0.6009], ["C", 0.8336, 0.0001, 0.6014], ["C", 0.6673, 0.1678, 0.6021], ["C", 0.8327, 0.4996, 0.6018], ["C", 0.9976, 0.8323, 0.601], ["C", 0.9987, 0.3318, 0.603], ["Si", 0.1647, 0.665, 0.5595], ["Si", 0.3334, 0.9991, 0.5581], ["Si", 0.1653, 0.167, 0.558], ["Si", 0.3331, 0.5011, 0.5595], ["Si", 0.5006, 0.8335, 0.5594], ["Si", 0.501, 0.3348, 0.5581], ["Si", 0.6661, 0.6664, 0.559], ["Si", 0.8331, 0.0, 0.5593], ["Si", 0.668, 0.1669, 0.5596], ["Si", 0.8341, 0.4998, 0.5595], ["Si", 0.9985, 0.8321, 0.5589], ["Si", 0.9996, 0.3336, 0.5602], ["C", 0.1667, 0.5, 0.5449], ["C", 0.3333, 0.8333, 0.5449], ["C", 0.1667, 1.0, 0.5449], ["C", 0.3333, 0.3333, 0.5449], ["C", 0.5, 0.6667, 0.5449], ["C", 0.5, 0.1667, 0.5449], ["C", 0.6667, 0.5, 0.5449], ["C", 0.8333, 0.8333, 0.5449], ["C", 0.6667, 1.0, 0.5449], ["C", 0.8333, 0.3333, 0.5449], ["C", 0.0, 0.6667, 0.5449], ["C", 0.0, 0.1667, 0.5449], ["Si", 0.1667, 0.5, 0.5024], ["Si", 0.3333, 0.8333, 0.5024], ["Si", 0.1667, 1.0, 0.5024], ["Si", 0.3333, 0.3333, 0.5024], ["Si", 0.5, 0.6667, 0.5024], ["Si", 0.5, 0.1667, 0.5024], ["Si", 0.6667, 0.5, 0.5024], ["Si", 0.8333, 0.8333, 0.5024], ["Si", 0.6667, 1.0, 0.5024], ["Si", 0.8333, 0.3333, 0.5024], ["Si", 0.0, 0.6667, 0.5024], ["Si", 0.0, 0.1667, 0.5024], ["C", 0.1667, 0.6667, 0.4882], ["C", 0.3333, 0.0, 0.4882], ["C", 0.1667, 0.1667, 0.4882], ["C", 0.3333, 0.5, 0.4882], ["C", 0.5, 0.8333, 0.4882], ["C", 0.5, 0.3333, 0.4882], ["C", 0.6667, 0.6667, 0.4882], ["C", 0.8333, 0.0, 0.4882], ["C", 0.6667, 0.1667, 0.4882], ["C", 0.8333, 0.5, 0.4882], ["C", 0.0, 0.8333, 0.4882], ["C", 0.0, 0.3333, 0.4882], ["Si", 0.1667, 0.6667, 0.4458], ["Si", 0.3333, 0.0, 0.4458], ["Si", 0.1667, 0.1667, 0.4458], ["Si", 0.3333, 0.5, 0.4458], ["Si", 0.5, 0.8333, 0.4458], ["Si", 0.5, 0.3333, 0.4458], ["Si", 0.6667, 0.6667, 0.4458], ["Si", 0.8333, 0.0, 0.4458], ["Si", 0.6667, 0.1667, 0.4458], ["Si", 0.8333, 0.5, 0.4458], ["Si", 0.0, 0.8333, 0.4458], ["Si", 0.0, 0.3333, 0.4458], ["C", 1.0, 0.5, 0.4318], ["C", 0.1667, 0.8333, 0.4318], ["C", 0.0, 0.0, 0.4318], ["C", 0.1667, 0.3333, 0.4318], ["C", 0.3333, 0.6667, 0.4318], ["C", 0.3333, 0.1667, 0.4318], ["C", 0.5, 0.5, 0.4318], ["C", 0.6667, 0.8333, 0.4318], ["C", 0.5, 1.0, 0.4318], ["C", 0.6667, 0.3333, 0.4318], ["C", 0.8333, 0.6667, 0.4318], ["C", 0.8333, 0.1667, 0.4318], ["Si", 1.0, 0.5, 0.3893], ["Si", 0.1667, 0.8333, 0.3893], ["Si", 0.0, 0.0, 0.3893], ["Si", 0.1667, 0.3333, 0.3893], ["Si", 0.3333, 0.6667, 0.3893], ["Si", 0.3333, 0.1667, 0.3893], ["Si", 0.5, 0.5, 0.3893], ["Si", 0.6667, 0.8333, 0.3893], ["Si", 0.5, 1.0, 0.3893], ["Si", 0.6667, 0.3333, 0.3893], ["Si", 0.8333, 0.6667, 0.3893], ["Si", 0.8333, 0.1667, 0.3893], ["C", 0.1667, 0.6667, 0.3751], ["C", 0.3333, 0.0, 0.3751], ["C", 0.1667, 0.1667, 0.3751], ["C", 0.3333, 0.5, 0.3751], ["C", 0.5, 0.8333, 0.3751], ["C", 0.5, 0.3333, 0.3751], ["C", 0.6667, 0.6667, 0.3751], ["C", 0.8333, 0.0, 0.3751], ["C", 0.6667, 0.1667, 0.3751], ["C", 0.8333, 0.5, 0.3751], ["C", 0.0, 0.8333, 0.3751], ["C", 0.0, 0.3333, 0.3751], ["H", 0.1667, 0.6667, 0.3511], ["H", 0.3333, 0.0, 0.3511], ["H", 0.1667, 0.1667, 0.3511], ["H", 0.3333, 0.5, 0.3511], ["H", 0.5, 0.8333, 0.3511], ["H", 0.5, 0.3333, 0.3511], ["H", 0.6667, 0.6667, 0.3511], ["H", 0.8333, 0.0, 0.3511], ["H", 0.6667, 0.1667, 0.3511], ["H", 0.8333, 0.5, 0.3511], ["H", 0.0, 0.8333, 0.3511], ["H", 0.0, 0.3333, 0.3511], ["Si", 0.0007, 0.4919, 1.0], ["Si", 0.1614, 0.8279, 0.9997], ["Si", 0.0026, 0.0008, 0.0], ["Si", 0.167, 0.3316, 0.0009], ["Si", 0.3383, 0.6682, 0.0005], ["Si", 0.3327, 0.1658, 0.0009], ["Si", 0.5006, 0.4984, 0.0011], ["Si", 0.67, 0.8342, 0.9998], ["Si", 0.4936, 0.9972, 0.9985], ["Si", 0.6704, 0.335, 0.9999], ["Si", 0.8354, 0.6681, 0.998], ["Si", 0.8319, 0.1624, 0.9998], ["C", 0.1677, 0.6636, 0.013], ["C", 0.3293, 0.9963, 0.0142], ["C", 0.1675, 0.167, 0.0146], ["C", 0.3341, 0.4995, 0.0143], ["C", 0.503, 0.835, 0.0138], ["C", 0.5019, 0.333, 0.0145], ["C", 0.6677, 0.6662, 0.013], ["C", 0.834, 0.9982, 0.0141], ["C", 0.6648, 0.1645, 0.0128], ["C", 0.8371, 0.5017, 0.0133], ["C", 0.9989, 0.8321, 0.014], ["C", 0.9991, 0.3278, 0.0148], ["Si", 0.1668, 0.6662, 0.0561], ["Si", 0.3324, 0.9991, 0.0564], ["Si", 0.1666, 0.1665, 0.0567], ["Si", 0.3333, 0.4998, 0.0567], ["Si", 0.5009, 0.8341, 0.0563], ["Si", 0.5004, 0.3332, 0.0566], ["Si", 0.6673, 0.6668, 0.0561], ["Si", 0.8333, 0.9995, 0.0564], ["Si", 0.666, 0.1659, 0.0559], ["Si", 0.8342, 0.5007, 0.056], ["Si", 0.9997, 0.8329, 0.0562], ["Si", 0.9995, 0.332, 0.0567], ["C", 0.1667, 0.5, 0.0706], ["C", 0.3333, 0.8333, 0.0706], ["C", 0.1667, 1.0, 0.0706], ["C", 0.3333, 0.3333, 0.0706], ["C", 0.5, 0.6667, 0.0706], ["C", 0.5, 0.1667, 0.0706], ["C", 0.6667, 0.5, 0.0706], ["C", 0.8333, 0.8333, 0.0706], ["C", 0.6667, 1.0, 0.0706], ["C", 0.8333, 0.3333, 0.0706], ["C", 0.0, 0.6667, 0.0706], ["C", 0.0, 0.1667, 0.0706], ["Si", 0.1667, 0.5, 0.1131], ["Si", 0.3333, 0.8333, 0.1131], ["Si", 0.1667, 1.0, 0.1131], ["Si", 0.3333, 0.3333, 0.1131], ["Si", 0.5, 0.6667, 0.1131], ["Si", 0.5, 0.1667, 0.1131], ["Si", 0.6667, 0.5, 0.1131], ["Si", 0.8333, 0.8333, 0.1131], ["Si", 0.6667, 1.0, 0.1131], ["Si", 0.8333, 0.3333, 0.1131], ["Si", 0.0, 0.6667, 0.1131], ["Si", 0.0, 0.1667, 0.1131], ["C", 0.1667, 0.6667, 0.1273], ["C", 0.3333, 0.0, 0.1273], ["C", 0.1667, 0.1667, 0.1273], ["C", 0.3333, 0.5, 0.1273], ["C", 0.5, 0.8333, 0.1273], ["C", 0.5, 0.3333, 0.1273], ["C", 0.6667, 0.6667, 0.1273], ["C", 0.8333, 0.0, 0.1273], ["C", 0.6667, 0.1667, 0.1273], ["C", 0.8333, 0.5, 0.1273], ["C", 0.0, 0.8333, 0.1273], ["C", 0.0, 0.3333, 0.1273], ["Si", 0.1667, 0.6667, 0.1697], ["Si", 0.3333, 0.0, 0.1697], ["Si", 0.1667, 0.1667, 0.1697], ["Si", 0.3333, 0.5, 0.1697], ["Si", 0.5, 0.8333, 0.1697], ["Si", 0.5, 0.3333, 0.1697], ["Si", 0.6667, 0.6667, 0.1697], ["Si", 0.8333, 0.0, 0.1697], ["Si", 0.6667, 0.1667, 0.1697], ["Si", 0.8333, 0.5, 0.1697], ["Si", 0.0, 0.8333, 0.1697], ["Si", 0.0, 0.3333, 0.1697], ["C", 1.0, 0.5, 0.1837], ["C", 0.1667, 0.8333, 0.1837], ["C", 0.0, 0.0, 0.1837], ["C", 0.1667, 0.3333, 0.1837], ["C", 0.3333, 0.6667, 0.1837], ["C", 0.3333, 0.1667, 0.1837], ["C", 0.5, 0.5, 0.1837], ["C", 0.6667, 0.8333, 0.1837], ["C", 0.5, 1.0, 0.1837], ["C", 0.6667, 0.3333, 0.1837], ["C", 0.8333, 0.6667, 0.1837], ["C", 0.8333, 0.1667, 0.1837], ["Si", 1.0, 0.5, 0.2262], ["Si", 0.1667, 0.8333, 0.2262], ["Si", 0.0, 0.0, 0.2262], ["Si", 0.1667, 0.3333, 0.2262], ["Si", 0.3333, 0.6667, 0.2262], ["Si", 0.3333, 0.1667, 0.2262], ["Si", 0.5, 0.5, 0.2262], ["Si", 0.6667, 0.8333, 0.2262], ["Si", 0.5, 1.0, 0.2262], ["Si", 0.6667, 0.3333, 0.2262], ["Si", 0.8333, 0.6667, 0.2262], ["Si", 0.8333, 0.1667, 0.2262], ["C", 0.1667, 0.6667, 0.2404], ["C", 0.3333, 0.0, 0.2404], ["C", 0.1667, 0.1667, 0.2404], ["C", 0.3333, 0.5, 0.2404], ["C", 0.5, 0.8333, 0.2404], ["C", 0.5, 0.3333, 0.2404], ["C", 0.6667, 0.6667, 0.2404], ["C", 0.8333, 0.0, 0.2404], ["C", 0.6667, 0.1667, 0.2404], ["C", 0.8333, 0.5, 0.2404], ["C", 0.0, 0.8333, 0.2404], ["C", 0.0, 0.3333, 0.2404], ["H", 0.1667, 0.6667, 0.2644], ["H", 0.3333, 0.0, 0.2644], ["H", 0.1667, 0.1667, 0.2644], ["H", 0.3333, 0.5, 0.2644], ["H", 0.5, 0.8333, 0.2644], ["H", 0.5, 0.3333, 0.2644], ["H", 0.6667, 0.6667, 0.2644], ["H", 0.8333, 0.0, 0.2644], ["H", 0.6667, 0.1667, 0.2644], ["H", 0.8333, 0.5, 0.2644], ["H", 0.0, 0.8333, 0.2644], ["H", 0.0, 0.3333, 0.2644], ["La", 0.331, 0.0556, 0.6781], ["O", 0.4207, 0.484, 0.7482], ["O", 0.6619, 0.3455, 0.6522], ["O", 0.162, 0.8355, 0.6518], ["O", 0.8841, 0.6994, 0.8912], ["N", 0.3854, 0.3789, 0.9068], ["O", 0.3253, 0.6798, 0.6524], ["La", 0.3346, 0.4364, 0.8164], ["O", 0.6739, 0.349, 0.9633], ["O", 0.8239, 0.151, 0.6543], ["O", 0.951, 0.3884, 0.7521], ["O", 0.4579, 0.1467, 0.9111], ["La", 0.9165, 0.1735, 0.8549], ["O", 0.1093, 0.6537, 0.8274], ["Hf", 0.6508, 0.2046, 0.893], ["O", 0.1808, 0.5363, 0.7105], ["Hf", 0.0034, 0.2415, 0.769], ["O", 0.9191, 0.8008, 0.7851], ["O", 0.8667, 0.3063, 0.9017], ["O", 0.5078, 0.79, 0.7702], ["Hf", 0.5056, 0.3285, 0.9379], ["O", 0.839, 0.6768, 0.9611], ["O", 0.1528, 0.6992, 0.8928], ["La", 0.8881, 0.8949, 0.9235], ["O", 0.1914, 0.4686, 0.7793], ["O", 0.3807, 0.2744, 0.8457], ["Hf", 0.5287, 0.8609, 0.9372], ["N", 0.4299, 0.6835, 0.903], ["O", 0.8855, 0.0414, 0.7937], ["Hf", 0.0498, 0.0002, 0.8022], ["O", 0.8359, 0.1564, 0.963], ["Hf", 0.3279, 0.6135, 0.7436], ["O", 0.6759, 0.4082, 0.9057], ["La", 0.675, 0.5927, 0.7748], ["O", 0.5199, 0.3166, 0.7826], ["O", 0.6916, 0.5656, 0.7084], ["Hf", 0.4947, 0.5041, 0.6967], ["O", 0.2137, 0.9959, 0.7789], ["Hf", 0.9904, 0.2725, 0.9334], ["O", 0.8259, 0.4923, 0.7798], ["La", 0.0114, 0.2873, 0.6884], ["O", 0.0644, 0.0391, 0.8458], ["La", 0.3431, 0.8279, 0.8065], ["O", 0.5768, 0.104, 0.7866], ["Hf", 0.2947, 0.9967, 0.9392], ["O", 0.1942, 0.6923, 0.7662], ["O", 0.1623, 0.2132, 0.7911], ["La", 0.6298, 0.5499, 0.8727], ["O", 0.3633, 0.673, 0.9634], ["O", 0.9835, 0.6798, 0.7], ["Hf", 0.0236, 0.5156, 0.7926], ["O", 0.0978, 0.2285, 0.7326], ["O", 0.6494, 0.2467, 0.8498], ["La", 0.3048, 0.2168, 0.7477], ["O", 0.1722, 0.3412, 0.9634], ["O", 0.5918, 0.5685, 0.8214], ["O", 0.382, 0.6805, 0.8425], ["O", 0.7256, 0.3254, 0.7143], ["Hf", 0.3377, 0.5044, 0.9356], ["Hf", 0.4877, 0.1941, 0.8216], ["Hf", 0.2357, 0.5838, 0.8777], ["O", 0.3422, 0.9974, 0.8358], ["O", 0.9455, 0.3185, 0.8105], ["O", 0.8327, 0.668, 0.6524], ["O", 0.1729, 0.0036, 0.902], ["O", 0.9996, 0.4667, 0.9638], ["O", 0.4983, 0.0043, 0.6527], ["Hf", 0.2223, 0.2054, 0.8836], ["O", 0.7252, 0.805, 0.8741], ["Hf", 0.8039, 0.4881, 0.6817], ["Hf", 0.6721, 0.9798, 0.7847], ["N", 0.6262, 0.9974, 0.8988], ["O", 0.1739, 0.3281, 0.653], ["Hf", 0.5679, 0.8378, 0.8679], ["N", 0.3367, 0.1677, 0.9625], ["O", 0.7794, 0.1258, 0.751], ["O", 0.6739, 0.8409, 0.9617], ["O", 0.4915, 0.4894, 0.9635], ["Hf", 0.9338, 0.8508, 0.683], ["Hf", 0.1752, 0.6758, 0.6801], ["O", 0.3124, 0.856, 0.7059], ["O", 0.1752, 0.3735, 0.8579], ["La", 0.9207, 0.5596, 0.9278], ["La", 0.6119, 0.9119, 0.6889], ["O", 0.1532, 0.4621, 0.9148], ["N", 0.4674, 0.9791, 0.96], ["O", 0.0128, 0.002, 0.6515], ["O", 0.6742, 0.8257, 0.6512], ["O", 0.4014, 0.2866, 0.7009], ["O", 0.8173, 0.8998, 0.7072], ["La", 0.0779, 0.8034, 0.745], ["La", 0.0871, 0.8241, 0.8627], ["O", 0.1507, 0.8211, 0.9625], ["O", 0.1231, 0.9751, 0.7082], ["O", 0.634, 0.9539, 0.8286], ["O", 0.0081, 0.0082, 0.9638], ["O", 0.4742, 0.6788, 0.7085], ["Hf", 0.7322, 0.2934, 0.7567], ["N", 0.0187, 0.1513, 0.9014], ["O", 0.5009, 0.5046, 0.6526], ["N", 0.9884, 0.4956, 0.658]]}, "definitions": "The barrier for holes is the channel's valence edge less the insulator's, and that for electrons is the insulator's conduction edge less the channel's. By our own rule, the glass's valence edge passes over one filled level for every 20 anions, which in oxides usually puts it 0.2 to 0.7 eV under the highest, and with nitrogen can put it further. Its conduction edge passes over up to as many empty levels that are spread over fewer than ten atoms.", "run_times": ["r²SCAN and HSE06 on the channel's crystal (8 atoms): 8 s on 16 vCPUs (Intel Xeon).", "melt, quench and vibrations of the glass with PET-MAD, 6 runs (95 atoms): 2,082 to 2,188 s each on 4 vCPUs (AMD EPYC).", "r²SCAN relaxation of the glass in the DFT code, 6 runs (95 atoms): 188 to 1,425 s each on 16 vCPUs (AMD EPYC, Intel Xeon).", "levels of the glass in the DFT code, once with HSE06 and twice with dielectric-dependent PBE0, 6 runs (95 atoms): 432 to 1,003 s each on 16 vCPUs (AMD EPYC, Intel Xeon).", "melt and quench of the insulator on the channel with PET-MAD, 10 runs (269 atoms): 1,125 to 1,647 s each on 16 vCPUs (AMD EPYC).", "r²SCAN relaxation of the stack in the DFT code, 10 runs (365 atoms): 278 to 501 s each on 16 vCPUs (Intel Xeon)."]}